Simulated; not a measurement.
{"step": "AlH2(dmap)* → AlH2* + dmap*", "abbreviations": {"dmap": "1-dimethylamino-2-propoxide, C5H12NO"}, "face": "η₂-CuAl(001)", "about": "Part of a network of reactions for the thermal atomic layer deposition of CuAl on itself. The slab was cut from the crystal at rev-vdW-DF2's lattice (a = 12.064, b = 4.085, c = 6.914 Å), and is 11.3 Å thick, with its lowest 70% of atoms held and Al and Cu outermost. That cell is monoclinic, with β = 124.9°. In rev-vdW-DF2 it had the lowest surface energy of 43 endings of 6 low-index faces that aren't polar, each in its smallest cell, at chemical potentials midway between those of the film's equilibria with its two neighbouring solids. In rev-vdW-DF2's tests of this slab with Cl, CO and an adatom, a finer k-mesh than the energies' moved an energy of adsorption by up to 0.02 eV (1.6%), a wider cell (where the site was the same) by 0.01 eV (1.1%), and more held layers by 0.05 eV (3.6%), where the percentages are of those energies' mean size. The film is taken to be this form of the crystal, though it may grow in another, or be amorphous.", "method": "Plane-wave PAW DFT in our DFT code. rev-vdW-DF2 made the structures and vibrations, from starts that learned potentials proposed, and r²SCAN+rVV10, optB88-vdW and RPBE are single points on those structures. optB88-vdW is close kin to rev-vdW-DF2, so their agreement shows little, and RPBE has no dispersion, so it binds large fragments too weakly. A star marks what is adsorbed. Each fragment is alone in its cell on a clean face, where a film that grows is crowded and rough. Energies are electronic, with no zero-point energy unless they say so. The slab is Al60Cu55, with its lowest 80 atoms held, in a cell of 1.23 nm² by 30 Å, with a dipole correction. Its k-mesh is 2×2 shifted for structures and 3×3 shifted for energies, which are extrapolated from a Gaussian smearing of 0.2 eV. Each energy had a search for lower electronic states. rev-vdW-DF2's also tested for a magnet, and the other methods have spin only where it found one. Wavenumbers are with the slab held still, so by the reduced mass the stretch of a bond to one of its atoms is too low, by up to about half where that atom is much the lighter. Reactants and products are each at their lowest found, and apart, from runs that aren't among those timed here. Free molecules and solids were relaxed in rev-vdW-DF2 too, in cells and meshes of their own, and each method has one cutoff for them and the slab. Atoms count as bonded within 1.22 times the sum of their covalent radii plus 0.1 Å, and hollows of different stacking aren't told apart.", "search": "The learned potential PET-MAD began 32 scans, and refined the lowest, which it also tried at 24 other places. Another learned potential climbed from 32 copies of the lowest tops. DFT tried 2 of the lowest paths, and a lower one may exist. Moves between sites and conformers are taken to be faster than the step. One calculator jumped between all these structures, which is the likely cause of any warning on its trajectory's energy.", "known_errors": ["Against 15 barriers of small molecules on Ru, Rh, Ir and NiAl, derived from measurements (three are those of functionals that match molecular beams, one of them RPBE), the mean absolute error was 0.41 eV (46% of the mean size) in rev-vdW-DF2, 0.50 (55%) in r²SCAN+rVV10, 0.35 (39%) in optB88-vdW and 0.16 (18%) in RPBE. On average rev-vdW-DF2 put the 7 from the gas 0.56 eV (77%) too low, the 5 splittings on the surface 0.29 eV (31%) too low and the 3 recombinations 0.28 eV (22%) too high. In rev-vdW-DF2, 29 differences between them of over 0.2 eV (0.87 on average) were 58% off, and 86% had the right sign. So rev-vdW-DF2 missed our pass mark (0.2 eV and 25%, with differences under 50% off and 85% right in sign). RPBE met it. Trends between faces are barely tested. No measured case had a halogen, a precursor or a large ligand, or was on Mo or a silicide.", "In all 26 whole reactions that were checked against tabulated enthalpies (of metal halides, carbonyls and RuO₄), all four methods put the way from the gaseous precursor to the film too far uphill, by a mean 1.6 to 1.9 eV a molecule (47% to 57% of the mean size). Their spread doesn't show this error, and how it's shared among the steps is unknown.", "A random 162 steps were searched again on PET-MAD alone, about three times as hard and from another seed. In rev-vdW-DF2 its top was over 0.1 eV lower (about 14% of a typical barrier) in 24, and that much higher in 11. Only 10 of the lower ones were converged saddles that lead to the products, and those were at most 0.5 eV lower.", "As a test of the program alone, VASP made r²SCAN+rVV10 single points on the same structures for 1099 steps of smaller fragments without spin. Its barriers differed from our DFT code's by a mean 0.004 eV (0.6% of their mean size), and by at most 0.03."], "outcome": "The top is a saddle that was converged on DFT's forces, with a negative curvature along its mode. DFT relaxations from its two sides gave the structures before and after it. Those could stop at 0.05 eV/Å, so either may be a shelf and no true minimum.", "top_above_the_reactants_eV": {"rev-vdW-DF2": 1.77, "r²SCAN+rVV10": 2.1, "optB88-vdW": 1.69, "RPBE": 1.72, "range": "0.41 eV, 23% of their mean size (0.41 eV without RPBE)"}, "top_above_the_free_molecule_eV": {"rev-vdW-DF2": -0.89, "r²SCAN+rVV10": -0.93, "optB88-vdW": -1.03, "RPBE": 0.28, "range": "1.31 eV, 167% of their mean size (0.14 eV without RPBE)", "signs": "differ, but only by RPBE's"}, "reaction_energy_eV": {"rev-vdW-DF2": 0.59, "r²SCAN+rVV10": 0.85, "optB88-vdW": 0.53, "RPBE": 0.72, "range": "0.32 eV, 48% of their mean size (0.32 eV without RPBE)", "signs": "agree"}, "rates": {"about": "By transition-state theory, at kT/h over the highest in free energy of the top and the two sides, with no tunnelling, diffusion or count of equivalent paths. Where two fragments meet, a constant is per site, and is to be multiplied by both coverages. The adsorbate's atoms vibrate harmonically on a rigid slab, with imaginary modes and those under 50 cm⁻¹ raised to that, which understates the entropy of what is loosely bound.", "°C": [200, 300, 400], "forward": {"rev-vdW-DF2_zero_point_change_to_the_top_eV": -0.1, "rev-vdW-DF2_prefactor_over_the_top_at_300_°C_per_s": "4.2e+13", "log10_rate_constant_per_s": {"rev-vdW-DF2": [-4.4, -1.1, 1.1], "r²SCAN+rVV10": [-7.8, -4.0, -1.3], "optB88-vdW": [-3.5, -0.4, 1.8], "RPBE": [-3.7, -0.6, 1.6], "range": [4.3, 3.6, 3.1], "range_without_RPBE": [4.3, 3.6, 3.1]}}, "backward": {"rev-vdW-DF2_zero_point_change_to_the_top_eV": -0.04, "rev-vdW-DF2_prefactor_over_the_top_at_300_°C_per_s": "2.4e+13", "log10_rate_constant_per_s": {"rev-vdW-DF2": [1.1, 3.3, 4.9], "r²SCAN+rVV10": [0.4, 2.7, 4.3], "optB88-vdW": [1.4, 3.5, 5.0], "RPBE": [3.1, 5.0, 6.3], "range": [2.7, 2.3, 2.0], "range_without_RPBE": [1.0, 0.8, 0.7]}}, "from_the_gas": {"about": "Of an ideal gas that is trapped at every collision, and then either leaves or takes this step, on 15 sites a nm².", "collisions_per_site_and_s_at_10_Pa": [7100.0, 6400.0, 5900.0], "log10_chance_per_collision": {"rev-vdW-DF2": [0.0, 0.0, 0.0], "r²SCAN+rVV10": [0.0, 0.0, 0.0], "optB88-vdW": [0.0, 0.0, 0.0], "RPBE": [-8.4, -7.7, -7.3], "range": [8.4, 7.7, 7.3], "range_without_RPBE": [0.0, 0.0, 0.0]}}}, "in_rev-vdW-DF2": {"apart": {"AlH2(dmap)*": "Al to 3 Al and 2 Cu; O to 1 Al; H to 1 Al (×2)", "AlH2*": "Al to 3 Al and 2 Cu; H to 1 Al (×2)", "dmap*": "O to 2 Al; N to 1 Al"}, "along_the_path": {"before": {"eV_against_the_top_on_the_structures_mesh": -1.32, "parting_Al1–O8_Å": 1.88, "bonded": "Al to 3 Al and 2 Cu; O to 1 Al; N to 1 Al; H to 1 Al"}, "top": {"eV_against_the_top_on_the_structures_mesh": 0.0, "parting_Al1–O8_Å": 2.92, "bonded": "Al to 2 Al; O to 1 Al; H to 1 Al"}, "after": {"eV_against_the_top_on_the_structures_mesh": -0.38, "parting_Al1–O8_Å": 4.2, "bonded": "Al to 3 Al and 2 Cu; O to 1 Al; H to 1 Al"}}, "at_the_top": {"bonds_to_the_slab_Å": {"Al1–Al(s)": [2.53, 2.77], "O8–Al(s)": [1.77], "H22–Al(s)": [1.71]}, "own_bonds_Å": {"C2–C6": 1.53, "C6–O8": 1.42, "C6–C9": 1.53, "C9–N12": 1.47, "N12–C13": 1.47, "N12–C17": 1.47, "Al1–H21": 1.61, "Al1–H22": 1.69}, "bader_charge_e": -1.36, "bader_charges_e": {"Al1": 1.04, "C2": 0.03, "C6": 0.54, "O8": -1.34, "C9": 0.32, "N12": -0.94, "C13": 0.3, "C17": 0.31}, "work_function_eV": {"clean": 4.09, "with_it": 3.76}, "largest_move_of_a_slab_atom_Å": 0.28, "wavenumbers_cm-1": "136i 48 55 62 91 133 153 163 167 209 232 243 261 279 295 335 339 398 421 440 471 515 570 615 824 869 896 946 1006 1017 1055 1071 1078 1112 1139 1177 1213 1232 1265 1290 1322 1347 1359 1379 1401 1419 1424 1430 1435 1443 1445 1450 1600 1776 2838 2846 2854 2861 2933 2943 2943 2957 2994 3003 3007 3021", "structure_Å": "Al1 0.00 0.00 1.81; C2 -3.32 1.05 4.14; H3 -3.82 0.77 5.08; H4 -2.25 1.20 4.35; H5 -3.74 2.00 3.79; C6 -3.50 -0.02 3.07; H7 -4.59 -0.17 2.91; O8 -2.89 0.40 1.87; C9 -2.88 -1.34 3.53; H10 -3.22 -1.57 4.57; H11 -1.78 -1.19 3.58; N12 -3.14 -2.50 2.66; C13 -4.52 -2.95 2.80; H14 -4.70 -3.82 2.15; H15 -4.75 -3.24 3.85; H16 -5.23 -2.16 2.51; C17 -2.24 -3.60 3.04; H18 -2.46 -4.48 2.41; H19 -2.38 -3.90 4.10; H20 -1.19 -3.30 2.88; H21 0.60 0.16 3.30; H22 -0.62 1.54 1.54; Al(s) -0.31 2.00 -0.08; Al(s) -0.14 -1.87 0.11; Al(s) -3.57 0.32 0.24"}}, "notes": ["No barrier was sought between the gas and its adsorbed state."], "run_times": ["a search for a fragment's poses with the learned potential PET-MAD (137 atoms): 1,649 s on 16 vCPUs (Intel Xeon).", "a search for a step's saddles with the learned potential PET-MAD (137 atoms): 6,312 s on 16 vCPUs (Intel Xeon).", "rev-vdW-DF2 search for a saddle and its ends in our DFT code, with the learned potential PET-MAD choosing the steps, 2 runs (137 atoms): 802 to 10,035 s each on 16 vCPUs (AMD EPYC, Intel Xeon).", "rev-vdW-DF2 relaxation of a slab in our DFT code (115 atoms): 109 s on 16 vCPUs (Intel Xeon).", "rev-vdW-DF2 single point on a slab in our DFT code, with a search for lower electronic states, 3 runs (115 to 137 atoms): 36 to 521 s each on 16 vCPUs (AMD EPYC, Intel Xeon).", "r²SCAN+rVV10 single point on a slab in our DFT code, with a search for lower electronic states, 2 runs (115 to 137 atoms): 228 to 458 s each on 16 vCPUs (AMD EPYC, Intel Xeon).", "optB88-vdW single point on a slab in our DFT code, with a search for lower electronic states, 2 runs (115 to 137 atoms): 98 to 135 s each on 16 vCPUs (AMD EPYC, Intel Xeon).", "RPBE single point on a slab in our DFT code, with a search for lower electronic states, 2 runs (115 to 137 atoms): 65 to 85 s each on 16 vCPUs (AMD EPYC, Intel Xeon).", "searches for saddles and their ends with a learned potential, and not DFT (137 atoms): 30 s on one shared H100.", "rev-vdW-DF2 force constants of an adsorbate by finite differences in our DFT code, 4 runs (137 atoms): 698 to 931 s each on 16 vCPUs (AMD EPYC)."]}